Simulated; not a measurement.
{"formula": "Cu14AuAs", "space_group": "Amm2", "property": "relaxed structure and formation energy", "method": {"name": "r²SCAN", "program": "dft", "known_error": "On alloys and other crystals with few anions or none in our tests, it missed measured formation enthalpies by 0.05 eV per atom and volumes by 1.5% on average. Its competing phases and elements may have used any of our builds. Put on one zero, their energies agreed within 0.13 meV per atom in nine of ten, but about one magnetic run in fifty ended in another state."}, "notes": ["A learned potential took the relaxation's first steps, and DFT finished it. No distortion of lower symmetry was looked for, except any that an order of spins or orbitals brings, so the crystal may be unstable against one.", "The values with spin–orbit coupling rest on a further run, with no atom moved. All the others leave it out.", "The hull is built from a list of measured and predicted phases of these elements, in the same method. Most of those were relaxed by a learned potential and then loosely by DFT, which in a few left the potential's cell as it was.", "In our tests the cohesive energies of 22 transition metals missed by 0.4 eV per atom on average, and a compound carries its elements' errors in proportion.", "The states at the Fermi level are averaged over about 0.1 eV.", "A label such as Cu1 counts that element's sites, in the structure's order.", "The formation energy is relative to fcc Cu, fcc Au and black As (not its usual form).", "Our list of phases has no other structure of this formula, so none was compared."], "values": {"formation_energy_eV_per_atom": 0.047, "energy_above_hull_meV_per_atom": 58, "cohesive_energy_eV_per_atom": 3.75, "band_gap_eV": 0.0, "states_at_fermi_level_per_eV_per_atom": 0.32, "unenhanced_sommerfeld_coefficient_mJ_per_K2_per_mol_of_atoms": 0.76, "density_g_per_cm3": 9.84, "volume_Å3_per_atom": 12.25, "magnetic_order": "none", "formation_energy_with_spin_orbit_eV_per_atom": 0.044, "band_gap_with_spin_orbit_eV": 0.0, "states_at_fermi_level_with_spin_orbit_per_eV_per_atom": 0.32, "dimensions_of_bonding": 3, "is_polar": true, "nearest_neighbours_Å": {"Cu–Cu": 2.49, "Cu–As": 2.57, "Cu–Au": 2.57}, "neighbours": {"Cu1, Cu2 and Cu5": "12 Cu at 2.49 to 2.65 Å [anticuboctahedron]", "Cu3": "11 Cu at 2.51 to 2.64 Å and 1 Au at 2.66 Å [cuboctahedron]", "Cu4": "11 Cu at 2.54 to 2.63 Å and 1 As at 2.60 Å", "Cu6": "2 As at 2.57 and 2.58 Å, 2 Au at 2.57 and 2.58 Å and 8 Cu at 2.59 to 2.66 Å", "Cu7": "10 Cu at 2.49 to 2.65 Å, 1 Au at 2.67 Å and 1 As at 2.67 Å", "Au": "10 Cu at 2.57 to 2.67 Å and 2 As at 2.63 Å", "As": "10 Cu at 2.57 to 2.67 Å and 2 Au at 2.63 Å [AsCu₁₀Au₂ anticuboctahedron]"}, "lowest_mixture_of_other_formulas": [{"formula": "Cu", "share_of_atoms": 0.681}, {"formula": "Cu3Au", "space_group": "Pm-3m", "share_of_atoms": 0.25, "formation_energy_eV_per_atom": -0.041, "structure_is_from": "the Materials Project"}, {"formula": "CuAs10", "space_group": "P-1", "share_of_atoms": 0.069, "formation_energy_eV_per_atom": -0.011, "structure_is_by_analogy": true}], "energy_above_that_mixture_meV_per_atom": 58}, "structure": {"cell": {"a": 8.41, "b": 5.256, "c": 8.866}, "sites": [["Cu", "2a", 0, 0, 0], ["Cu", "2a", 0, 0, 0.5001], ["Cu", "4c", 0.24, 0, 0.1683], ["Cu", "4c", 0.2455, 0, 0.6676], ["Cu", "4d", 0, 0.2476, 0.7488], ["Cu", "4e", 0.5, 0.2466, 0.0866], ["Cu", "8f", 0.2386, 0.2482, 0.9219], ["Au", "2b", 0.5, 0, 0.3383], ["As", "2b", 0.5, 0, 0.8345]], "relaxed_in": "r²SCAN", "before_relaxation": {"source": "a calculated one from the Alexandria database", "space_group": "Amm2", "cell": {"a": 8.477, "b": 5.427, "c": 8.871}, "sites": [["Cu", "2a", 0, 0, 0], ["Cu", "2a", 0, 0, 0.4985], ["Cu", "4c", 0.2404, 0, 0.1734], ["Cu", "4c", 0.2461, 0, 0.6707], ["Cu", "4d", 0, 0.2464, 0.7479], ["Cu", "4e", 0.5, 0.2445, 0.0949], ["Cu", "8f", 0.2389, 0.2469, 0.9254], ["Au", "2b", 0.5, 0, 0.3476], ["As", "2b", 0.5, 0, 0.8423]]}}, "notes_on_the_results": {"notes": ["No lower state came from starting with parallel spins."]}, "run_times": {"relaxation_and_ground_state": ["The learned potential PET-MAD, first guess at the structure, which DFT may not use (16 atoms): 8 s on 4 vCPUs (AMD EPYC).", "r²SCAN single point, 2 runs (16 atoms): 40 s (180 k-points, light settings) and 44 s (48 k-points, spin-polarised) on 4 vCPUs (Intel Xeon).", "r²SCAN single point, 3 runs (16 atoms): from 20 s (180 k-points, spin-polarised, light settings) to 61 s (1,080 k-points) on 16 vCPUs (Intel Xeon), summing to 1.7 min.", "r²SCAN relaxation, 2 runs (16 atoms, 4 steps): 30 s (180 k-points) and 69 s (1,080 k-points) on 16 vCPUs (Intel Xeon).", "r²SCAN single point with band energies (16 atoms, 256 k-points, bands at 193 k-points): 42 s on 16 vCPUs (Intel Xeon).", "r²SCAN single point with density of states (16 atoms, 108 k-points, 864-point k-mesh for the density of states): 23 s on 16 vCPUs (Intel Xeon).", "r²SCAN+SOC single point with density of states (16 atoms, 108 k-points, 864-point k-mesh for the density of states): 2.4 min on 16 vCPUs (Intel Xeon).", "Together these used 1.9 vCPU-hours."]}}